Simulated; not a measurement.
{"reaction": "As(OEt)3 → As(OEt)2 + OEt", "what": "Loss of OEt from triethoxyarsine as a radical, in the gas", "ligands": {"OEt": "ethoxo"}, "about": "Each species is calculated as one uncharged molecule in vacuum, in its lowest form found, whatever its form in a real solid, liquid or vapour. Molecules are chosen to fill series, and some have never been made.", "series": ["Loss of OEt from M(OEt)3 as a radical, in the gas", "Loss of X from AsX3 as a radical, in the gas", "Loss of OEt from As(OEt)Z2 as a radical, in the gas"], "method": {"program": "The DFT code, in Gaussian basis sets, with all electrons and scalar relativity (X2C).", "structures": "Shapes, conformers and spins were searched with the learned potential OrbMol-v2. The lowest few of each spin were then relaxed in PBE0-D3(BJ), which also gave the harmonic vibrations. That used x2c-TZVPPall on C and H, and the energies' basis on other atoms.", "energies": "Single points on those structures, each with a search for lower electronic states, in x2c-TZVPPall (quadruple zeta from K on) with added diffuse functions, and with no counterpoise correction. Open shells are unrestricted, and so is a singlet where that lowers it. Each species has the spin that is lowest in ωB97M-V, which is the main method. ωB97M(2) is a double hybrid.", "CCSD(T)": "On restricted Hartree–Fock orbitals, in x2c-TZVPPall, plus MP2's change on going to x2c-QZVPPall with added diffuse functions. Hf to Hg instead have cc-pwCVTZ-PP and cc-pwCVQZ-PP, with core potentials. The valence is correlated, with any shells just under it, and the rest is frozen. It isn't extrapolated to a complete basis.", "thermal_terms": "An ideal gas at 1 bar, of rigid rotors with PBE0-D3(BJ)'s unscaled harmonic vibrations. The entropy of modes under about 100 cm⁻¹ is damped by Grimme's formula. Only one conformer counts, so entropies and free energies of floppy molecules are rough. All the methods share these terms, and the spin–orbit shift.", "charges_and_bond_orders": "Intrinsic charges and spin populations come from the DFT code's own form of intrinsic atomic orbitals, and bond orders are Wiberg–Mayer indices in similar orbitals.", "spin_orbit_coupling": "Only degenerate radicals' first-order lowering is counted, from their PBE0 orbitals, or for a free atom from the DFT code's built-in PBE atom."}, "check_against_measurements": "This reaction counts as unchecked, as the check had too few cases like it. On 36 measured main-group bond enthalpies (nearly all to H, halogens or alkyls, and none of them to Ga or In), ωB97M-V is off by a mean of 10 kJ/mol (3.1%), and passes the marks that were set beforehand.", "check_of_the_search": "Of 139 random reactions that were searched again, with 2.5 times the effort and other random starts, 0 of 263 species and 2 of 32 saddles came out over 4 kJ/mol lower. The largest fall in a barrier was 41 kJ/mol (13%). The reaction enthalpies moved by a mean of 0.1 kJ/mol (0.04%). That leaves out 1 whose repeat hadn't ended.", "products_less_reactants": {"enthalpy_at_298_K_kJ_per_mol": {"ωB97M-V": 319.0, "PBE0-D3(BJ)": 304.8, "r²SCAN-D4": 302.7, "ωB97M(2)": 331.7, "CCSD(T)": 330.7}, "agreement": "The 5 values agree on its sign. They span 29 kJ/mol, or 9% of ωB97M-V's.", "its_parts_kJ_per_mol": {"ωB97M-V electronic energy": 334.6, "spin–orbit shift": 0.0, "PBE0-D3(BJ) zero-point energy": -18.3, "heating to 298 K": 2.7}, "PBE0-D3(BJ)_entropy_at_298_K_J_per_mol_K": 199, "ωB97M-V_Gibbs_energy_at_1_bar_kJ_per_mol": {"298 K": 260, "500 K": 217, "700 K": 174}, "D3(BJ)_dispersion's_part_of_PBE0's_value_kJ_per_mol": 10.6}, "the_broken_bond_in_PBE0-D3(BJ)": {"ligand": "OEt", "distances_Å": {"As–O": 1.79}, "bond_order": 0.77, "relaxed_force_constant_N_per_m": 328, "ligand's_intrinsic_charge_e": -0.43, "ligand's_Bader_charge_e": -0.61, "electronic_energy_to_part_the_unrelaxed_fragments_kJ_per_mol": 334, "their_relaxation_afterwards_kJ_per_mol": {"the rest": -4, "the ligand": -11}}, "ceilings_on_the_rate": {"method": "A rough ceiling, as no path was searched: the equilibrium constant, times the rate at which the two products would rejoin if every collision of hard spheres 5 Å across did so, and at most kT/h. A barrier to rejoining, a change of spin or the need to line up makes the real rate lower, perhaps by powers of ten. It's the forward rate alone, in the high-pressure limit, so a small molecule at a reactor's pressure can be far slower, and a surface far faster. The rates aren't checked against measurements, and an error of 10 kJ/mol changes one 8-fold at 300 °C. The methods share their entropies, whose error can be tenfold too, and isn't in the spread.", "200 °C": {"log10_of_the_rate_per_s": {"ωB97M-V": -14.8, "PBE0-D3(BJ)": -13.2, "r²SCAN-D4": -13.0, "ωB97M(2)": -16.2, "CCSD(T)": -16.1}, "spread_across_methods_in_powers_of_ten": 3.2, "in_ωB97M-V": {"set_by": "the products' parting", "ΔH_kJ_per_mol": 318, "log10_of_the_prefactor_of_exp(−ΔH/RT)_per_s": 20.4}}, "300 °C": {"log10_of_the_rate_per_s": {"ωB97M-V": -8.6, "PBE0-D3(BJ)": -7.3, "r²SCAN-D4": -7.1, "ωB97M(2)": -9.8, "CCSD(T)": -9.7}, "spread_across_methods_in_powers_of_ten": 2.6, "in_ωB97M-V": {"set_by": "the products' parting", "ΔH_kJ_per_mol": 317, "log10_of_the_prefactor_of_exp(−ΔH/RT)_per_s": 20.3}}, "400 °C": {"log10_of_the_rate_per_s": {"ωB97M-V": -4.2, "PBE0-D3(BJ)": -3.1, "r²SCAN-D4": -3.0, "ωB97M(2)": -5.2, "CCSD(T)": -5.2}, "spread_across_methods_in_powers_of_ten": 2.3, "in_ωB97M-V": {"set_by": "the products' parting", "ΔH_kJ_per_mol": 317, "log10_of_the_prefactor_of_exp(−ΔH/RT)_per_s": 20.3}}}, "species": [{"species": "As(OEt)3", "name": "triethoxyarsine", "formula": "C6H15AsO3", "spin": "singlet", "starts_relaxed": {"by the learned potential": 48, "by DFT, until clearly higher": 3}, "in_PBE0-D3(BJ)": {"bonds_to_the_centre": [{"ligand": "OEt", "count": 1, "distances_Å": {"As–O": 1.79}, "bond_order": 0.77, "relaxed_force_constant_N_per_m": 328, "ligand's_intrinsic_charge_e": -0.43}, {"ligand": "OEt", "count": 1, "distances_Å": {"As–O": 1.773}, "bond_order": 0.8, "relaxed_force_constant_N_per_m": 356, "ligand's_intrinsic_charge_e": -0.42}, {"ligand": "OEt", "count": 1, "distances_Å": {"As–O": 1.757}, "bond_order": 0.86, "relaxed_force_constant_N_per_m": 369, "ligand's_intrinsic_charge_e": -0.4}], "angles_degrees": {"O–As–O": [94, 97, 101]}, "centre's_charge_e": {"intrinsic": 1.24, "Bader": 1.8}, "dipole_moment_D": 1.46, "highest_filled_level_eV": -7.42, "orbital_gap_eV": 7.23, "zero_point_energy_kJ_per_mol": 556.2, "entropy_at_298_K_J_per_mol_K": 501, "strongest_harmonic_infrared_bands_[cm⁻¹,km/mol]": [[635, 116], [665, 108], [1078, 228], [1093, 245], [2992, 94]], "atoms_Å": "As 0.000 0.000 0.000; C 1.598 2.841 -2.347; C 1.202 2.234 -1.025; O 0.180 1.274 -1.243; H 1.990 2.077 -3.020; H 0.736 3.308 -2.825; H 2.368 3.603 -2.202; H 0.836 3.010 -0.342; H 2.076 1.769 -0.547; C -2.131 -2.335 -2.503; C -0.991 -1.431 -2.107; O -1.312 -0.819 -0.867; H -3.055 -1.763 -2.595; H -1.922 -2.811 -3.463; H -2.283 -3.114 -1.754; H -0.825 -0.659 -2.864; H -0.062 -2.011 -2.020; C -3.426 0.682 1.197; C -2.212 1.482 0.793; O -1.012 0.814 1.183; H -3.439 -0.275 0.675; H -3.422 0.494 2.272; H -4.338 1.228 0.946; H -2.209 1.664 -0.285; H -2.202 2.453 1.295"}}, {"species": "As(OEt)2", "name": "diethoxoarsenic", "formula": "C4H10AsO2", "spin": "doublet", "⟨S²⟩_in_ωB97M-V": 0.753, "starts_relaxed": {"by the learned potential": 32, "by DFT, until clearly higher": 3}, "in_PBE0-D3(BJ)": {"bonds_to_the_centre": [{"ligand": "OEt", "count": 2, "distances_Å": {"As–O": 1.778}, "bond_order": 0.89, "relaxed_force_constant_N_per_m": 346, "ligand's_intrinsic_charge_e": -0.4}], "angles_degrees": {"O–As–O": [101]}, "centre's_charge_e": {"intrinsic": 0.79, "Bader": 1.19}, "centre's_intrinsic_spin_population": 0.89, "dipole_moment_D": 1.16, "highest_filled_level_eV": -5.61, "orbital_gap_eV": 3.41, "zero_point_energy_kJ_per_mol": 368.7, "entropy_at_298_K_J_per_mol_K": 422, "strongest_harmonic_infrared_bands_[cm⁻¹,km/mol]": [[653, 118], [1075, 150], [1096, 152], [3018, 81], [3134, 95]], "atoms_Å": "As 0.000 0.000 0.000; C 1.008 -3.858 -0.780; C 0.574 -2.718 0.106; O 0.214 -1.613 -0.717; H 0.205 -4.142 -1.462; H 1.877 -3.573 -1.376; H 1.273 -4.727 -0.175; H -0.288 -3.010 0.717; H 1.380 -2.434 0.790; C 3.905 -0.074 1.122; C 2.777 0.039 0.127; O 1.555 0.196 0.840; H 4.859 -0.178 0.601; H 3.766 -0.944 1.765; H 3.951 0.814 1.753; H 2.733 -0.853 -0.507; H 2.926 0.902 -0.531"}}, {"species": "OEt", "name": "ethoxyl radical", "formula": "C2H5O", "smiles": "CC[O]", "spin": "doublet", "⟨S²⟩_in_ωB97M-V": 0.754}], "run_times": ["search over shapes, conformers and spins, with the learned potential OrbMol-v2, 3 runs (8 to 25 atoms): 22 to 194 s each on 4 vCPUs (AMD EPYC).", "PBE0-D3(BJ) relaxations and vibrations, in the DFT code, 2 runs (17 to 25 atoms): 330 to 409 s each on 8 vCPUs (AMD EPYC).", "single points in four functionals, with PBE0's charges and bond orders, in the DFT code, 2 runs (17 to 25 atoms): 71 to 177 s each on 8 vCPUs (AMD EPYC).", "PBE0-D3(BJ) relaxations and vibrations, in the DFT code (8 atoms): 45 s on 4 vCPUs (AMD EPYC).", "single points in four functionals, with PBE0's charges and bond orders, in the DFT code (8 atoms): 31 s on 4 vCPUs (AMD EPYC).", "CCSD(T) in a triple-zeta basis, and MP2 in a quadruple-zeta one, in the DFT code (25 atoms): 29 s on one H200.", "CCSD(T) in a triple-zeta basis, and MP2 in a quadruple-zeta one, in the DFT code, in which at least one calculation stopped for want of memory (17 atoms): 90 s on 16 vCPUs (Intel Xeon).", "CCSD(T) in a triple-zeta basis, and MP2 in a quadruple-zeta one, in the DFT code (17 atoms): 789 s on 32 vCPUs (AMD EPYC).", "CCSD(T) in a triple-zeta basis, and MP2 in a quadruple-zeta one, in the DFT code (8 atoms): 27 s on 8 vCPUs (AMD EPYC).", "PBE0-D3(BJ) single points of the two unrelaxed fragments, in the DFT code (17 atoms): 9 s on 8 vCPUs (AMD EPYC)."]}